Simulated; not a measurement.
{"formula": "Ca3ZnO4", "space_group": "P4/mmm", "property": "infrared spectrum", "method": {"name": "r²SCAN, from the harmonic vibrations at Γ and the Born charges", "program": "dft", "known_error": "In our tests of r²SCAN on 200 measured infrared and Raman lines of 41 crystals, half of the frequencies were within 1.6% and nine in ten within 7%, soft ones worst, but no intensity was compared with a measurement."}, "notes": ["By symmetry, the optical modes are 2A1g + 2Eg, seen in Raman spectra alone; and 5A2u + 5Eu, seen in infrared spectra alone.", "Only a few kinds of bond are examined in naming a mode's motion, so it may also stretch others.", "The lines are at their harmonic, transverse frequencies, and a negative one is imaginary. Stability away from Γ wasn't calculated. Intensities are areas, averaged over directions and for a mole of the formula as it's written. A relative one has the largest as 100, and is null where symmetry forbids the line. Brackets give the direction of the field that is absorbed. Only the main shares of the kinetic energy are given.", "The remaining notes are on the crystal's structure and ground state.", "The gap in r²SCAN is typically 20 to 30% too narrow, by our tests."], "caution": "Some of these results are doubtful; see the notes after them.", "values": {"infrared_active_lines": 10, "strongest_line_cm-1": null, "as_calculated_for_the_unstable_structure": {"strongest_line_cm-1": 324, "its_intensity_km_per_mol": 1187, "total_intensity_km_per_mol": 5576, "highest_polar_longitudinal_frequency_cm-1": 667, "lines": [{"frequency_cm-1": -170, "symmetry": "Eu (⊥ c)", "relative_intensity": 99, "raman_active": false, "kinetic_energy": "O 65%, Zn 35%", "motion": "stretches Zn–O"}, {"frequency_cm-1": 139, "symmetry": "Eu (⊥ c)", "relative_intensity": 8, "raman_active": false, "kinetic_energy": "Ca 39%, O 32%, Zn 29%"}, {"frequency_cm-1": 140, "symmetry": "Eg", "relative_intensity": null, "raman_active": true, "kinetic_energy": "Ca 82%, O 18%"}, {"frequency_cm-1": 188, "symmetry": "Eu (⊥ c)", "relative_intensity": 10, "raman_active": false, "kinetic_energy": "Ca 70%, O 20%"}, {"frequency_cm-1": 191, "symmetry": "A2u (∥ c)", "relative_intensity": 27, "raman_active": false, "kinetic_energy": "Zn 66%, O 26%", "motion": "stretches Zn–O"}, {"frequency_cm-1": 228, "symmetry": "A2u (∥ c)", "relative_intensity": 47, "raman_active": false, "kinetic_energy": "Ca 68%, O 32%", "motion": "stretches Ca–O"}, {"frequency_cm-1": 253, "symmetry": "A1g", "relative_intensity": null, "raman_active": true, "kinetic_energy": "Ca 65%, O 35%"}, {"frequency_cm-1": 307, "symmetry": "A2u (∥ c)", "relative_intensity": 60, "raman_active": false, "kinetic_energy": "Ca 56%, O 38%"}, {"frequency_cm-1": 324, "symmetry": "Eu (⊥ c)", "relative_intensity": 100, "raman_active": false, "kinetic_energy": "O 74%, Ca 26%", "motion": "stretches Ca–O"}, {"frequency_cm-1": 363, "symmetry": "Eg", "relative_intensity": null, "raman_active": true, "kinetic_energy": "O 82%, Ca 18%", "motion": "stretches Ca–O"}, {"frequency_cm-1": 368, "symmetry": "Eu (⊥ c)", "relative_intensity": 94, "raman_active": false, "kinetic_energy": "O 83%, Ca 17%", "motion": "stretches Ca–O"}, {"frequency_cm-1": 417, "symmetry": "A2u (∥ c)", "relative_intensity": 8, "raman_active": false, "kinetic_energy": "O 89%"}, {"frequency_cm-1": 481, "symmetry": "A1g", "relative_intensity": null, "raman_active": true, "kinetic_energy": "O 65%, Ca 35%"}, {"frequency_cm-1": 618, "symmetry": "A2u (∥ c)", "relative_intensity": 18, "raman_active": false, "kinetic_energy": "O 89%", "motion": "stretches Ca–O"}]}}, "structure": {"cell": {"a": 3.335, "c": 9.232}, "sites": [["Ca", "1a", 0, 0, 0], ["Ca", "2h", 0.5, 0.5, 0.263], ["Zn", "1b", 0, 0, 0.5], ["O", "1c", 0.5, 0.5, 0], ["O", "1d", 0.5, 0.5, 0.5], ["O", "2g", 0, 0, 0.2666]], "relaxed_in": "r²SCAN", "starting_structure": "a calculated one from the Alexandria database"}, "ground_state": {"method": "r²SCAN", "program": "dft", "energy_above_hull_meV_per_atom": 84, "magnetic_order": "none"}, "notes_on_the_results": {"notes": ["The second strongest line, at 170i cm⁻¹, is 99% as strong as the strongest, so a small error could make them change places. No line or strength counts as a value, since the structure is unstable.", "The Born charges, as means over directions and each element's atoms, are 2.36 for Ca, 2.40 for Zn and −2.37 for O.", "An imaginary frequency means that in r²SCAN the crystal would distort along that vibration. Moving the atoms along the vibration at 170i cm⁻¹ would lower the space group to Amm2 or Pmm2, or further, depending on how its components are combined."]}, "run_times": {"this_property": ["r²SCAN DFPT Γ-point phonons, permittivity and Born charges with their ground state (8 atoms, 100 k-points, further k-points of its own for the field's response): 32 s on 4 vCPUs (AMD EPYC)."]}}